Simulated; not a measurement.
{"material": "amorphous SiO₂", "defect": "O vacancy", "method": "These results are calculated by density functional theory, in the hybrid HSE06 unless a key names another functional. The film is modelled by 6 periodic cells, with no surface, which were chosen from 12 for a low energy, a wide gap and few dangling bonds. First the learned potential PET-MAD-S 1.6 quenched them from the melt at about 80 K/ps, with springs to keep hot anions from pairing. r²SCAN then aged each by keeping whichever of over 100 local disturbances lowered it, and r²SCAN+rVV10 relaxed it to zero stress. Plain r²SCAN then relaxed its atoms once more. Each site is a random O atom of a cell. The film only relaxes about the defect, and isn't melted or annealed with it. The search can move the defect by a bond or more, and to another place at each charge. Our plane-wave PAW DFT code relaxed each charge at fixed volume and spin, first in r²SCAN (500 eV) from distorted starts and from the neighbouring charges' structures, and then in HSE06 (450 eV) from the best of those, at the k-point (¼, ¼, ¼), with Γ too for the band edges. Spin–orbit coupling and zero-point motion are left out. Charged cells have Kumagai and Oba's correction, and vertical levels that of Gake et al., both in our own code, with the film's dielectric constants from perturbation theory in r²SCAN, at Γ in one to three of its cells.", "known_error": "In our tests, mostly on vacancies, H and main-group guests in oxides and nitrides, a site's thermodynamic level in HSE06 moved by 0.05 eV in VASP at the same structures (root mean square), by 0.2 in a cell four times as large, and by 0.2 with 60% more starts, which moved a mean of six sites by 0.1. Most hardly moved, and a few by 1 eV or more. Those starts moved HSE06's vertical levels by 0.4 eV, and formation energies in both HSE06 and r²SCAN by 0.2, apart from two sites in Si₃N₄. Where we compared them, HSE06's gaps of such cells lay from about 1.5 eV under measured ones (SiO₂ and AlN) to about 1 over (Nb₂O₅), so whether a level near an edge is in a real film's gap isn't settled.", "check_against_measurements": "In HSE06, eleven vertical levels in amorphous oxides were 0.9 eV from measured absorption, photoemission and detrapping energies (root mean square), which misses our bar of 0.6, though an absorption also has the attraction that these leave out. The error in a change was 1.2 eV, against 2.1 for predicting none. HSE06's thermodynamic levels in two silicate glasses failed against redox potentials in melts: under 80% of pairs were in order, and changes were worse than predicting none. A melt compensates each charge and these cells don't, and the errors follow the defect's charge, by about 1 eV for each unit.", "warnings": ["Some of these results are doubtful; see the notes after them."], "definitions": "A level is the Fermi level at which two relaxed charges are equal in energy, whatever barrier lies between them. A vertical level keeps the atoms of its first charge, and has no attraction between electron and hole. Each method's edges are its own highest filled and lowest empty levels of the same cell with nothing added. They can be tail states, and they and the film's own traps can lie on the miscoordinated atoms that a fast quench leaves. U is the level at which a charge gains an electron less that at which it loses one. It is given only at sites where every carrier is on or beside the defect, so its mean needn't be the difference of the mean levels. A carrier counts as spread if under about half of it lies in a sphere of 15 atoms' volume. So small a cell can't hold a shallow, hydrogen-like state. A state with no unpaired electron is spin-restricted. Each method has its own state of each charge, which is the lowest that it found, except that one with a spread carrier has to be 0.7 eV lower to count, and one with a carrier trapped elsewhere 0.5 eV. Charges that weren't tried can be lower, as the film itself can trap further carriers. A bond is any contact within 0.45 Å of the covalent radii's sum that no third atom bridges at over 80°. Formation energies have the Fermi level at the method's own valence edge, and exchange atoms with O₂ molecules. They leave out what the glass itself gained, where undoing the defect shows a gain. That as first relaxed is of the vacancy where it was made, with no search. An atom's spin or share is that in its Voronoi cell.", "charges_tried": ["+2", "+1", "0", "−1", "−2"], "site": "4 of 12", "place_angstrom": [7.11, 5.96, 4.76], "bonds_of_the_O_that_was_there_in_r2scan": "Si at 1.61, Si at 1.61 Å", "the_host_cells_atoms_by_number_of_bonds_in_r2scan": {"O": {"2": 72}, "Si": {"4": 36}}, "structure_before_relaxing_made_from_the_r2scan_host": {"lattice_angstrom": [[11.41, 0.223, 0.147], [0.223, 12.046, -0.093], [0.147, -0.094, 12.041]], "positions_angstrom": {"O1": [6.45, 6.72, 9.76], "O2": [2.23, 5.91, 9.3], "O3": [4.02, 2.93, 5.45], "O4": [10.4, 8.56, 7.47], "O5": [5.74, 7.65, 3.22], "O6": [0.32, 7.21, 5.34], "O7": [8.82, 6.35, 10.98], "O8": [1.37, 2.46, 5.57], "O9": [2.19, 7.84, 0.59], "O10": [10.82, 7.59, 9.81], "O11": [8.54, 3.82, 3.38], "O12": [9.56, 9.75, 0.67], "O13": [0.62, 6.13, 2.06], "O14": [2.11, 3.49, 10.1], "O15": [2.99, 0.72, 0.73], "O16": [9.32, 1.79, 11.4], "O17": [7.53, 3.39, 10.34], "O18": [2.1, 5.39, -0.1], "O19": [8.38, 8.29, 9.2], "O20": [4.98, 0.57, 4.84], "O21": [0.73, 9.84, 1.33], "O22": [10.17, 10.09, 9.67], "O23": [11.16, 5.97, 7.54], "O24": [3.62, 11.52, 2.97], "O25": [10.0, 3.88, 6.52], "O26": [7.49, 8.54, 4.92], "O27": [10.43, 8.42, 2.69], "O28": [8.2, 3.86, 0.78], "O29": [3.13, 5.92, 2.19], "O30": [2.86, -0.24, 10.22], "O31": [2.95, 11.1, 7.57], "O32": [11.42, 5.29, 10.76], "O33": [10.65, 7.32, 0.34], "O34": [8.27, 2.16, 5.46], "O35": [7.47, 8.48, 11.68], "O36": [3.11, 10.21, 0.08], "O37": [9.35, 5.94, 2.15], "O38": [6.85, 1.59, 12.06], "O39": [8.44, 2.44, 8.03], "O40": [0.8, 11.22, 8.96], "O41": [5.89, 10.27, 3.75], "O42": [2.76, 7.3, 4.4], "O43": [5.35, 11.64, 11.32], "O44": [9.19, 6.81, 5.99], "O45": [11.1, 11.71, 11.49], "O46": [2.26, 4.69, 4.49], "O47": [6.73, 4.58, 8.16], "O48": [2.59, 4.38, 7.09], "O49": [1.54, 11.88, 5.49], "O50": [7.61, 9.15, 2.22], "O51": [5.39, 0.44, 1.81], "O52": [3.8, 2.08, 2.99], "O53": [6.28, 2.6, 3.87], "O54": [11.81, 1.99, 10.95], "O55": [10.29, 11.2, 2.79], "O56": [11.46, 3.49, 8.66], "O57": [3.84, 10.42, 5.31], "O58": [6.74, 5.4, 2.25], "O59": [1.11, 9.35, 10.81], "O60": [11.14, 1.33, 4.03], "O61": [2.44, 7.03, 6.97], "O62": [10.72, 1.42, 1.46], "O63": [1.68, 9.3, 5.96], "O64": [4.7, 5.42, 4.09], "O65": [1.8, 1.4, 8.53], "O66": [9.22, 4.8, 8.84], "O67": [4.54, 5.96, 8.07], "O68": [8.6, 1.27, 3.06], "O69": [7.46, 11.13, 0.4], "O70": [6.77, 7.05, 7.12], "O71": [10.57, 1.37, 6.57], "Si72": [7.89, 2.45, 3.93], "Si73": [8.23, 4.77, 2.11], "Si74": [3.82, 0.72, 2.11], "Si75": [6.12, 0.23, 0.39], "Si76": [1.97, 6.35, 1.17], "Si77": [8.0, 2.65, 11.69], "Si78": [2.95, 5.78, 7.85], "Si79": [3.76, 11.54, 11.54], "Si80": [0.41, 1.15, 5.37], "Si81": [2.25, 11.88, 8.77], "Si82": [7.95, 3.77, 8.85], "Si83": [1.83, 7.72, 5.65], "Si84": [2.46, 10.69, 6.08], "Si85": [10.61, 7.2, 6.61], "Si86": [1.05, 2.46, 9.49], "Si87": [10.56, 6.99, 1.92], "Si88": [4.66, 11.19, 4.19], "Si89": [10.52, 4.55, 7.9], "Si90": [2.54, 3.59, 5.66], "Si91": [7.95, 9.63, 0.71], "Si92": [9.93, 8.66, 9.0], "Si93": [10.43, 6.55, 10.97], "Si94": [10.15, 0.79, 2.86], "Si95": [11.5, 10.68, 10.33], "Si96": [10.6, 9.87, 1.92], "Si97": [6.05, 6.09, 3.54], "Si98": [10.74, 1.23, 11.89], "Si99": [1.75, 9.32, 0.18], "Si100": [3.17, 5.84, 3.8], "Si101": [6.7, 8.92, 3.54], "Si102": [7.73, 7.46, 10.43], "Si103": [1.66, 4.98, 10.49], "Si104": [4.8, 2.09, 4.31], "Si105": [9.32, 2.41, 6.65], "Si106": [7.63, 7.13, 5.74], "Si107": [6.13, 6.09, 8.27]}}, "gap_in_hse06_ev": 7.47, "gap_in_r2scan_ev": 6.37, "levels": [{"charges": "+2/+1", "above_valence_edge_in_hse06_ev": 2.97, "below_conduction_edge_in_hse06_ev": 4.51, "above_valence_edge_in_r2scan_ev": 2.0}, {"charges": "+1/0", "above_valence_edge_in_hse06_ev": 1.73, "below_conduction_edge_in_hse06_ev": 5.74, "above_valence_edge_in_r2scan_ev": 1.0}, {"charges": "0/−1", "above_valence_edge_in_hse06_ev": 7.46, "below_conduction_edge_in_hse06_ev": 0.02, "above_valence_edge_in_r2scan_ev": 6.46}, {"charges": "−1/−2", "above_valence_edge_in_hse06_ev": 6.52, "below_conduction_edge_in_hse06_ev": 0.95, "above_valence_edge_in_r2scan_ev": 5.7}, {"charges": "+2/0", "above_valence_edge_in_hse06_ev": 2.35, "below_conduction_edge_in_hse06_ev": 5.12, "above_valence_edge_in_r2scan_ev": 1.5}, {"charges": "0/−2", "above_valence_edge_in_hse06_ev": 6.99, "below_conduction_edge_in_hse06_ev": 0.48, "above_valence_edge_in_r2scan_ev": 6.08}], "vertical_levels": [{"from_charge": "+2", "to_charge": "+1", "above_valence_edge_in_hse06_ev": 5.31, "below_conduction_edge_in_hse06_ev": 2.17}, {"from_charge": "+1", "to_charge": "+2", "above_valence_edge_in_hse06_ev": 0.69, "below_conduction_edge_in_hse06_ev": 6.78}, {"from_charge": "+1", "to_charge": "0", "above_valence_edge_in_hse06_ev": 6.39, "below_conduction_edge_in_hse06_ev": 1.08}, {"from_charge": "0", "to_charge": "+1", "above_valence_edge_in_hse06_ev": -0.12, "below_conduction_edge_in_hse06_ev": 7.59, "notes_on_hse06": ["Here it lies within the valence band."]}, {"from_charge": "−1", "to_charge": "0", "above_valence_edge_in_hse06_ev": 3.05, "below_conduction_edge_in_hse06_ev": 4.42}, {"from_charge": "−1", "to_charge": "−2", "above_valence_edge_in_hse06_ev": 7.91, "below_conduction_edge_in_hse06_ev": -0.44, "notes_on_hse06": ["Here it lies within the conduction band."]}, {"from_charge": "−2", "to_charge": "−1", "above_valence_edge_in_hse06_ev": 5.25, "below_conduction_edge_in_hse06_ev": 2.22}], "u_by_charge_in_hse06_ev": {"+1": -1.23, "0": 5.72, "−1": -0.93}, "neutral_formation_energy_as_first_relaxed_in_hse06_ev": 5.03, "neutral_formation_energy_as_first_relaxed_in_r2scan_ev": 5.23, "states_in_hse06": [{"charge": "+2", "unpaired_electrons": 0, "lowest_of_the_charges_tried_at_fermi_levels": "below 2.35 eV", "formation_energy_in_hse06_ev": 0.34, "formation_energy_in_r2scan_ev": 2.22, "correction_included_in_hse06_ev": 1.42, "O_atoms_that_moved_over_1.2_angstrom_and_may_have_moved_the_defect": 1, "unpaired_electrons_tried_in_either_method": [0], "starts": {"HSE06": 1, "r²SCAN": 16}, "largest_force_ev_per_angstrom": 0.018, "relaxed_positions_of_atoms_that_moved_over_0.15_angstrom": {"O5": [7.22, 5.41, 5.03], "O6": [0.4, 7.36, 5.32], "O11": [8.74, 3.78, 3.34], "O16": [9.23, 1.65, 11.4], "O20": [5.39, 0.79, 4.75], "O23": [11.09, 6.01, 7.4], "O24": [3.8, 11.68, 3.15], "O26": [7.12, 8.0, 4.61], "O30": [2.68, -0.11, 10.35], "O41": [6.06, 10.36, 3.96], "O42": [2.93, 7.25, 4.49], "O44": [9.2, 6.95, 5.77], "O50": [7.33, 9.03, 2.07], "O52": [3.99, 2.21, 2.98], "O53": [6.33, 3.11, 3.99], "O57": [4.1, 10.79, 5.54], "O58": [6.88, 5.26, 2.42], "O63": [1.99, 9.35, 5.87], "Si72": [8.06, 2.49, 3.97], "Si73": [8.38, 4.71, 2.04], "Si84": [2.6, 10.8, 6.16], "Si88": [4.87, 11.42, 4.33], "Si91": [7.85, 9.6, 0.57], "Si97": [6.28, 4.89, 3.86], "Si101": [6.87, 9.1, 3.55], "Si104": [4.85, 2.25, 4.35], "Si106": [7.62, 6.82, 5.71]}}, {"charge": "+1", "unpaired_electrons": 1, "carriers": "on or beside the defect", "formation_energy_in_hse06_ev": 3.3, "formation_energy_in_r2scan_ev": 4.22, "correction_included_in_hse06_ev": 0.33, "O_atoms_that_moved_over_1.2_angstrom_and_may_have_moved_the_defect": 1, "atoms_with_most_spin": [{"atom": "Si101", "spin": 0.7, "from_where_the_vacancy_was_made_angstrom": 3.5, "bonds": "O at 1.61, O at 1.64, O at 1.64 Å"}], "unpaired_electrons_tried_in_either_method": [1], "starts": {"HSE06": 1, "r²SCAN": 23}, "largest_force_ev_per_angstrom": 0.037, "relaxed_positions_of_atoms_that_moved_over_0.15_angstrom": {"O5": [7.22, 5.39, 5.06], "O6": [0.4, 7.38, 5.33], "O11": [8.76, 3.78, 3.34], "O12": [9.43, 9.73, 0.74], "O20": [5.43, 0.79, 4.72], "O23": [11.09, 6.02, 7.4], "O24": [3.81, 11.68, 3.16], "O26": [7.07, 7.97, 4.6], "O30": [2.67, -0.1, 10.36], "O31": [2.91, 11.11, 7.72], "O37": [9.46, 5.9, 2.04], "O41": [6.03, 10.3, 3.97], "O42": [2.91, 7.24, 4.47], "O44": [9.2, 6.94, 5.78], "O50": [7.28, 9.05, 2.1], "O52": [4.0, 2.21, 2.97], "O53": [6.34, 3.12, 3.98], "O57": [4.1, 10.89, 5.58], "O58": [6.88, 5.26, 2.43], "O63": [2.02, 9.36, 5.84], "O69": [7.37, 11.09, 0.28], "Si72": [8.05, 2.49, 3.97], "Si73": [8.38, 4.72, 2.05], "Si84": [2.61, 10.82, 6.16], "Si88": [4.92, 11.38, 4.32], "Si91": [7.82, 9.58, 0.66], "Si97": [6.29, 4.92, 3.87], "Si101": [7.29, 9.33, 3.71], "Si104": [4.87, 2.24, 4.34], "Si106": [7.59, 6.87, 5.67]}}, {"charge": "0", "unpaired_electrons": 0, "carriers": "on or beside the defect", "lowest_of_the_charges_tried_at_fermi_levels": "above 2.35 eV and below 6.99 eV", "formation_energy_in_hse06_ev": 5.03, "formation_energy_in_r2scan_ev": 5.23, "shortest_new_or_shortened_unbridged_contacts_between_the_films_cations": ["Si97–Si106 at 2.36 Å"], "unpaired_electrons_tried_in_either_method": [0, 2], "starts": {"HSE06": 1, "r²SCAN": 37}, "largest_force_ev_per_angstrom": 0.039, "relaxed_positions_of_atoms_that_moved_over_0.15_angstrom": {"O4": [10.15, 8.45, 7.36], "O16": [9.33, 1.93, 11.55], "O22": [10.19, 10.09, 9.5], "O23": [11.04, 5.95, 7.44], "O28": [8.0, 3.91, 0.89], "O44": [9.1, 6.67, 5.74], "O45": [10.96, 11.72, 11.38], "O58": [6.85, 5.53, 2.57], "O64": [4.76, 5.59, 4.26], "O70": [6.81, 6.92, 7.03], "Si85": [10.46, 7.13, 6.48], "Si97": [6.15, 6.29, 3.82], "Si106": [7.53, 7.08, 5.57]}}, {"charge": "−1", "unpaired_electrons": 1, "carriers": "on or beside the defect", "formation_energy_in_hse06_ev": 12.49, "formation_energy_in_r2scan_ev": 11.69, "correction_included_in_hse06_ev": 0.3, "O_atoms_that_moved_over_1.2_angstrom_and_may_have_moved_the_defect": 1, "shortest_new_or_shortened_unbridged_contacts_between_the_films_cations": ["Si97–Si106 at 2.34 Å"], "atoms_with_most_spin": [{"atom": "Si106", "spin": 0.62, "from_where_the_vacancy_was_made_angstrom": 1.2, "bonds": "O at 1.65, O at 1.65, Si at 2.34 Å"}], "unpaired_electrons_tried_in_either_method": [1], "starts": {"HSE06": 1, "r²SCAN": 21}, "largest_force_ev_per_angstrom": 0.005, "relaxed_positions_of_atoms_that_moved_over_0.15_angstrom": {"O1": [6.43, 6.49, 9.76], "O3": [4.22, 3.14, 5.43], "O4": [10.21, 8.55, 7.33], "O5": [6.53, 8.05, 3.78], "O6": [0.36, 7.38, 5.33], "O8": [1.58, 2.53, 5.43], "O10": [10.74, 7.55, 9.68], "O12": [9.15, 9.74, 0.87], "O13": [0.65, 6.03, 1.92], "O14": [1.96, 3.4, 10.25], "O15": [2.95, 0.72, 0.99], "O16": [9.05, 1.63, 12.03], "O17": [7.97, 3.34, 10.39], "O18": [2.26, 5.41, -0.12], "O19": [8.26, 8.14, 9.05], "O20": [5.04, 0.7, 5.14], "O21": [0.22, 9.51, 1.41], "O22": [9.98, 10.01, 9.59], "O23": [11.11, 6.04, 7.39], "O24": [3.98, 11.49, 3.15], "O25": [10.13, 3.85, 6.42], "O26": [8.65, 9.73, 3.37], "O27": [10.24, 8.08, 2.75], "O28": [7.65, 3.81, 0.93], "O29": [3.22, 6.13, 2.22], "O30": [2.43, -0.08, 10.48], "O31": [2.95, 11.21, 7.77], "O34": [8.45, 2.07, 5.45], "O35": [7.34, 8.44, 11.46], "O36": [2.61, 10.33, 0.31], "O37": [9.51, 5.62, 1.79], "O38": [6.51, 1.63, 11.66], "O39": [8.64, 2.37, 8.0], "O40": [0.67, 11.08, 8.93], "O41": [6.29, 10.55, 4.16], "O42": [2.8, 7.5, 4.44], "O43": [4.98, 11.56, 11.31], "O44": [9.18, 6.74, 5.71], "O45": [10.86, 11.71, 11.38], "O46": [2.54, 4.86, 4.47], "O47": [6.59, 4.2, 8.38], "O49": [1.79, 11.96, 5.53], "O50": [6.63, 9.59, 1.71], "O51": [5.51, 0.44, 1.64], "O52": [4.01, 2.04, 3.09], "O53": [6.44, 2.53, 3.91], "O54": [11.35, 2.09, 10.9], "O55": [10.46, 11.22, 2.93], "O56": [11.4, 3.66, 8.69], "O57": [4.05, 10.49, 5.56], "O58": [6.99, 5.76, 2.54], "O59": [0.86, 9.31, 10.86], "O60": [11.35, 1.36, 4.02], "O62": [10.96, 1.29, 1.47], "O63": [1.82, 9.38, 6.12], "O64": [4.94, 5.97, 4.18], "O65": [1.52, 1.39, 8.61], "O66": [9.1, 4.86, 8.58], "O67": [4.52, 5.81, 8.09], "O68": [8.82, 1.34, 3.02], "O69": [7.31, 11.2, -0.24], "O70": [6.86, 6.47, 7.1], "O71": [10.8, 1.39, 6.55], "Si72": [8.06, 2.42, 3.93], "Si74": [4.01, 0.67, 2.22], "Si75": [5.92, 0.23, 0.09], "Si77": [7.81, 2.6, 11.8], "Si79": [3.41, 11.56, 11.74], "Si80": [0.63, 1.2, 5.33], "Si81": [2.05, 11.9, 8.9], "Si82": [8.04, 3.65, 8.84], "Si84": [2.62, 10.77, 6.24], "Si85": [10.53, 7.24, 6.43], "Si86": [0.82, 2.5, 9.55], "Si87": [10.58, 6.85, 1.79], "Si88": [4.92, 11.28, 4.47], "Si90": [2.7, 3.7, 5.58], "Si91": [7.61, 9.74, 0.43], "Si92": [9.79, 8.59, 8.88], "Si94": [10.35, 0.74, 2.89], "Si95": [11.3, 10.61, 10.3], "Si96": [10.04, 9.71, 2.3], "Si97": [6.47, 6.46, 3.92], "Si98": [10.57, 1.17, 11.98], "Si99": [1.34, 9.29, 0.33], "Si100": [3.37, 6.11, 3.82], "Si101": [7.1, 9.48, 3.26], "Si102": [7.68, 7.34, 10.33], "Si104": [4.96, 2.14, 4.41], "Si105": [9.5, 2.36, 6.61], "Si106": [7.74, 5.93, 5.81], "Si107": [6.09, 5.76, 8.33]}}, {"charge": "−2", "unpaired_electrons": 0, "carriers": "on or beside the defect", "lowest_of_the_charges_tried_at_fermi_levels": "above 6.99 eV", "formation_energy_in_hse06_ev": 19.01, "formation_energy_in_r2scan_ev": 17.39, "correction_included_in_hse06_ev": 1.38, "O_atoms_that_moved_over_1.2_angstrom_and_may_have_moved_the_defect": 1, "shortest_new_or_shortened_unbridged_contacts_between_the_films_cations": ["Si97–Si106 at 2.38 Å"], "unpaired_electrons_tried_in_either_method": [0], "starts": {"HSE06": 1, "r²SCAN": 31}, "largest_force_ev_per_angstrom": 0.011, "relaxed_positions_of_atoms_that_moved_over_0.15_angstrom": {"O1": [6.4, 6.53, 9.78], "O3": [4.24, 3.14, 5.44], "O4": [10.19, 8.51, 7.32], "O5": [6.51, 8.03, 3.78], "O8": [1.61, 2.5, 5.43], "O10": [10.73, 7.54, 9.68], "O12": [9.16, 9.75, 0.9], "O13": [0.63, 6.01, 1.89], "O14": [1.96, 3.39, 10.31], "O15": [2.98, 0.72, 1.0], "O16": [9.07, 1.66, 12.1], "O17": [8.06, 3.28, 10.35], "O18": [2.27, 5.44, -0.12], "O19": [8.26, 8.16, 9.07], "O20": [5.05, 0.7, 5.16], "O21": [0.22, 9.56, 1.41], "O22": [10.0, 10.0, 9.56], "O24": [4.0, 11.48, 3.15], "O25": [10.28, 3.81, 6.44], "O26": [8.65, 9.7, 3.38], "O27": [10.28, 8.09, 2.75], "O28": [7.62, 3.87, 0.87], "O29": [3.21, 6.13, 2.23], "O30": [2.45, -0.09, 10.48], "O31": [2.95, 11.21, 7.77], "O34": [8.55, 2.04, 5.4], "O35": [7.34, 8.45, 11.48], "O36": [2.63, 10.33, 0.31], "O37": [9.48, 5.66, 1.77], "O38": [6.54, 1.63, 11.64], "O39": [8.64, 2.38, 7.96], "O40": [0.68, 11.1, 8.93], "O41": [6.3, 10.54, 4.18], "O42": [2.77, 7.48, 4.45], "O43": [5.0, 11.56, 11.32], "O44": [9.16, 6.65, 5.72], "O45": [10.8, 11.7, 11.35], "O46": [2.55, 4.85, 4.47], "O47": [6.56, 4.21, 8.5], "O49": [1.79, 11.93, 5.52], "O50": [6.63, 9.61, 1.73], "O51": [5.53, 0.46, 1.64], "O52": [4.04, 2.03, 3.1], "O53": [6.47, 2.5, 3.91], "O54": [11.37, 2.06, 10.93], "O55": [10.47, 11.19, 3.0], "O56": [11.43, 3.67, 8.74], "O57": [4.05, 10.48, 5.56], "O58": [6.96, 5.75, 2.56], "O59": [0.86, 9.33, 10.86], "O60": [11.36, 1.36, 4.02], "O62": [10.99, 1.21, 1.47], "O63": [1.82, 9.37, 6.13], "O64": [4.93, 5.97, 4.19], "O65": [1.55, 1.4, 8.64], "O66": [9.14, 4.86, 8.6], "O67": [4.49, 5.79, 8.16], "O68": [8.83, 1.31, 2.99], "O69": [7.33, 11.21, -0.23], "O70": [6.83, 6.45, 7.1], "O71": [10.82, 1.36, 6.56], "Si72": [8.09, 2.42, 3.91], "Si74": [4.03, 0.67, 2.23], "Si75": [5.95, 0.24, 0.09], "Si77": [7.83, 2.61, 11.78], "Si79": [3.43, 11.56, 11.75], "Si80": [0.64, 1.18, 5.34], "Si81": [2.06, 11.91, 8.91], "Si82": [8.05, 3.66, 8.8], "Si84": [2.62, 10.75, 6.24], "Si85": [10.48, 7.18, 6.41], "Si86": [0.83, 2.5, 9.59], "Si87": [10.57, 6.86, 1.79], "Si88": [4.93, 11.27, 4.48], "Si90": [2.71, 3.69, 5.59], "Si91": [7.61, 9.75, 0.46], "Si92": [9.79, 8.57, 8.86], "Si94": [10.35, 0.71, 2.91], "Si95": [11.29, 10.61, 10.29], "Si96": [10.03, 9.71, 2.33], "Si97": [6.52, 6.42, 4.02], "Si98": [10.57, 1.15, 12.0], "Si99": [1.34, 9.31, 0.34], "Si100": [3.39, 6.1, 3.83], "Si101": [7.09, 9.44, 3.29], "Si102": [7.66, 7.36, 10.34], "Si104": [4.99, 2.14, 4.43], "Si105": [9.53, 2.38, 6.59], "Si106": [7.75, 5.61, 5.89], "Si107": [6.09, 5.78, 8.34]}}], "notes_on_the_results": {"warnings": ["HSE06 often shares a hole between two O in silica, as at five of our six sites of Al there, where spin resonance finds it on one."]}}